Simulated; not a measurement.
{"formula": "VPd12Sb3", "space_group": "P4/mmm", "property": "altermagnetism and spin splitting", "method": {"name": "r²SCAN", "program": "dft", "known_error": "Its classing of a given order agreed with a second analysis for all 137 antiferromagnets in our tests, so it is as sure as the calculated order and structure."}, "notes": ["In the calculated order, spins are opposed in half of the V–V pairs at 3.99 Å and in all at 5.65 Å. The real crystal's pattern can be another.", "The values leave out spin–orbit coupling.", "The remaining notes are on the crystal's structure and ground state.", "r²SCAN can give a metal moments that are too large, or that the real one lacks, and can choose the wrong order."], "caution": "The crystal's structure or ground state is in some doubt; see the notes after the results.", "structure": {"cell": {"a": 3.994, "c": 15.938}, "sites": [["V", "1a", 0, 0, 0], ["Pd", "1c", 0.5, 0.5, 0], ["Pd", "1d", 0.5, 0.5, 0.5], ["Pd", "2h", 0.5, 0.5, 0.2494], ["Pd", "4i", 0, 0.5, 0.1187], ["Pd", "4i", 0, 0.5, 0.374], ["Sb", "1b", 0, 0, 0.5], ["Sb", "2g", 0, 0, 0.2406]], "relaxed_in": "r²SCAN", "starting_structure": "a calculated one from the Alexandria database"}, "values": {"is_altermagnet": false, "largest_spin_moment_within_a_sphere_μB": 2.01}, "ground_state": {"method": "r²SCAN", "program": "dft", "energy_above_hull_meV_per_atom": 52, "magnetic_order": "antiferromagnetic", "kind_of_order_is_decided_in_this_method": false}, "notes_on_the_results": {"notes": ["It isn't an altermagnet, since a translation takes one spin's atoms to the other's, which makes the two spins' bands the same at every k-point. None of the orders that were searched is one.", "The remaining notes are on the crystal's structure and ground state.", "The magnetic order is undecided, since the lowest states are too close to rank with confidence."]}}